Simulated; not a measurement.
{"formula": "CuMgScSe3", "space_group": "Cmcm", "property": "band gap", "method": {"name": "HSE06, without phonons or spin–orbit coupling, but for the values that name the coupling", "program": "dft", "known_error": "In our tests on 80 compounds of Cu or Ag, HSE06 missed the measured gap by 0.35 eV on average, and was usually too narrow."}, "notes": ["Coordinates of k are in the reciprocal axes of the conventional cell."], "structure": {"cell": {"a": 3.745, "b": 12.621, "c": 10.273}, "sites": [["Cu", "4c", 0, 0.48, 0.25], ["Mg", "4c", 0, 0.7694, 0.25], ["Sc", "4a", 0, 0, 0], ["Se", "4c", 0, 0.103, 0.25], ["Se", "8f", 0, 0.3584, 0.0719]], "relaxed_in": "r²SCAN", "starting_structure": "a calculated one from the Open Quantum Materials Database"}, "values": {"band_gap_eV": 1.48, "gap_type": "indirect", "valence_top_at": "Γ", "conduction_bottom_at": "zone-boundary point k = (0, 1, 0)", "least_direct_gap_eV": 1.55, "least_direct_gap_at": "zone-boundary point k = (0, 1, 0)", "band_gap_with_spin_orbit_eV": 1.45}, "ground_state": {"method": "r²SCAN", "program": "dft", "energy_above_hull_meV_per_atom": 109, "band_gap_eV": 0.9, "magnetic_order": "none"}, "notes_on_the_results": {"notes": ["The gap with spin–orbit coupling is HSE06's, less the 0.03 eV that the coupling takes from the gap in r²SCAN on this structure."]}, "run_times": {"this_property": ["HSE06 single point with band energies (12 atoms, 96 k-points, bands at 1 k-point): 39 s on 16 vCPUs (AMD EPYC).", "r²SCAN+SOC single point with band energies (12 atoms, 80 k-points, with a search for the band edges over many further k-points): 20 s on 16 vCPUs (AMD EPYC).", "Together these used 16 vCPU-minutes.", "Of these, the runs added for a study of the band edges with spin–orbit coupling (methods run: r²SCAN+SOC) used 5.3 vCPU-minutes.", "A calculation may also rest on runs that weren't added for it."]}}